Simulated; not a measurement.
{"formula": "Ta2Rh5Ga", "space_group": "Pbam", "property": "relaxed structure and formation energy", "method": {"name": "r²SCAN", "program": "dft", "known_error": "On alloys and other crystals with few anions or none in our tests, it missed measured formation enthalpies by 0.05 eV per atom and volumes by 1.5% on average. Its competing phases and elements may have used any of our builds. Put on one zero, their energies agreed within 0.13 meV per atom in nine of ten, but about one magnetic run in fifty ended in another state."}, "notes": ["A learned potential took the relaxation's first steps, and DFT finished it. No distortion of lower symmetry was looked for, except any that an order of spins or orbitals brings, so the crystal may be unstable against one.", "The values with spin–orbit coupling rest on a further run, with no atom moved. All the others leave it out.", "The hull is built from a list of measured and predicted phases of these elements, in the same method. Most of those were relaxed by a learned potential and then loosely by DFT, which in a few left the potential's cell as it was.", "In our tests the cohesive energies of 22 transition metals missed by 0.4 eV per atom on average, and a compound carries its elements' errors in proportion.", "The states at the Fermi level are averaged over about 0.1 eV.", "A label such as Rh1 counts that element's sites, in the structure's order.", "The formation energy is relative to bcc Ta, fcc Rh and α-Ga.", "Our list of phases has no other structure of this formula, so none was compared."], "values": {"formation_energy_eV_per_atom": -0.714, "energy_above_hull_meV_per_atom": 0, "cohesive_energy_eV_per_atom": 6.46, "band_gap_eV": 0.0, "states_at_fermi_level_per_eV_per_atom": 0.13, "unenhanced_sommerfeld_coefficient_mJ_per_K2_per_mol_of_atoms": 0.3, "density_g_per_cm3": 13.5, "volume_Å3_per_atom": 14.54, "magnetic_order": "none", "formation_energy_with_spin_orbit_eV_per_atom": -0.715, "band_gap_with_spin_orbit_eV": 0.0, "states_at_fermi_level_with_spin_orbit_per_eV_per_atom": 0.13, "dimensions_of_bonding": 3, "is_polar": false, "nearest_neighbours_Å": {"Rh–Ga": 2.56, "Ta–Rh": 2.66}, "neighbours": {"Ta": "10 Rh at 2.66 to 2.81 Å and 2 Ga at 3.03 Å [cuboctahedron]", "Rh1": "4 Ta at 2.69 Å, 2 Ga at 2.72 Å and 6 Rh (2 at 2.75 and 4 at 2.84 Å) [cuboctahedron]", "Rh2": "2 Ga at 2.56 Å, 4 Ta (2 at 2.67, 1 at 2.75 and 1 at 2.81 Å) and 6 Rh (4 at 2.84 and 2 at 2.85 Å)", "Rh3": "1 Ga at 2.64 Å, 4 Ta (2 at 2.66 and 2 at 2.72 Å) and 7 Rh at 2.72 to 2.85 Å [cuboctahedron]", "Ga": "8 Rh (4 at 2.56, 2 at 2.64 and 2 at 2.72 Å) and 4 Ta at 3.03 Å [cuboctahedron]"}, "shortest_distances_of_other_pairs_Å": {"Ta–Ta": 3.6, "Ga–Ga": 4.0}, "lowest_mixture_of_other_formulas": [{"formula": "TaRh3", "space_group": "Pm-3m", "share_of_atoms": 0.5, "formation_energy_eV_per_atom": -0.649, "structure_is_from": "the Materials Project"}, {"formula": "Rh2TaGa", "space_group": "I4/mmm", "share_of_atoms": 0.5, "formation_energy_eV_per_atom": -0.717, "structure_is_from": "OQMD"}], "energy_above_that_mixture_meV_per_atom": -31}, "structure": {"cell": {"a": 5.444, "b": 10.688, "c": 4}, "sites": [["Ta", "4g", 0.1855, 0.14, 0], ["Rh", "2b", 0, 0, 0.5], ["Rh", "4g", 0.1979, 0.3899, 0], ["Rh", "4h", 0.0648, 0.7445, 0.5], ["Ga", "2d", 0, 0.5, 0.5]], "relaxed_in": "r²SCAN", "before_relaxation": {"source": "a guess, made by putting other elements into another crystal's structure, and relaxing or resizing it with learned potentials", "space_group": "Pbam", "cell": {"a": 5.448, "b": 10.756, "c": 3.987}, "sites": [["Ta", "4g", 0.1851, 0.1408, 0], ["Rh", "2b", 0, 0, 0.5], ["Rh", "4g", 0.1946, 0.3913, 0], ["Rh", "4h", 0.0612, 0.7482, 0.5], ["Ga", "2d", 0, 0.5, 0.5]]}}, "notes_on_the_results": {"notes": ["The relaxed crystal is itself among the listed phases, one built by analogy with a form of Nb₂Rh₅Ga.", "No lower state came from starting with parallel spins.", "It has no gap, as the valence and conduction bands overlap, by at least 0.43 eV.", "With spin–orbit coupling it has no gap, as the valence and conduction bands overlap by at least 0.42 eV. Without it there is none, as they overlap by at least 0.43 eV. The two overlaps come from different k-points, so a change in them needn't all be the coupling's."]}, "run_times": {"relaxation_and_ground_state": ["The learned potential PET-MAD, first guess at the structure, which DFT may not use (16 atoms): 15 s on 4 vCPUs (AMD EPYC).", "r²SCAN single point, 2 runs (16 atoms): 22 s (140 k-points, light settings) and 26 s (48 k-points, spin-polarised) on 4 vCPUs (Intel Xeon).", "r²SCAN single point, 3 runs (16 atoms): from 11 s (140 k-points, spin-polarised, light settings) to 13 s (378 k-points) on 16 vCPUs (AMD EPYC), summing to 35 s.", "r²SCAN relaxation (16 atoms, 180 k-points, 6 steps): 16 s on 16 vCPUs (AMD EPYC).", "r²SCAN single point with band energies, 3 runs (16 atoms, 192 k-points): from 11 s (bands at 33 k-points) to 34 s (bands at 563 k-points) on 16 vCPUs, summing to 64 s.", "r²SCAN single point with band energies (16 atoms, 192 k-points, bands at 15 k-points): 28 s on 4 vCPUs (Intel Xeon).", "r²SCAN single point with density of states (16 atoms, 108 k-points, 864-point k-mesh for the density of states): 24 s on 16 vCPUs (Intel Xeon).", "r²SCAN+SOC single point with density of states (16 atoms, 108 k-points, 864-point k-mesh for the density of states): 43 s on 16 vCPUs (AMD EPYC).", "r²SCAN+SOC single point with band energies (16 atoms, 108 k-points, bands at 13 k-points): 22 s on 16 vCPUs (AMD EPYC).", "Together these used 60 vCPU-minutes."]}}